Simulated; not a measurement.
{"formula": "Mg3ZnIn2", "space_group": "Ibam", "property": "electric field gradients and quadrupole couplings", "method": {"name": "r²SCAN", "program": "dft", "known_error": "In our tests on 74 crystals, 83 quadrupole couplings of various elements lay typically 10% from the measured ones, and within 25% four times in five, though small ones can be far off."}, "notes": ["The gradients are for atoms at rest. Vzz is the tensor's principal value of largest size. A coupling is the size of eQVzz/h, for the isotope's tabulated quadrupole moment Q (Stone, IAEA, INDC(NDS)-0833, 2021). A site's number counts its element's sites in the structure's order.", "Spin–orbit coupling is left out, which can move the gradients at and beside In. In our tests it moved some heavy elements' by next to nothing, and Bi's in Bi₂Se₃ by over half."], "caution": "Some of these results are doubtful; see the notes after them.", "structure": {"cell": {"a": 5.955, "b": 14.783, "c": 6.065}, "sites": [["Mg", "4a", 0, 0, 0.25], ["Mg", "8j", 0.2373, 0.172, 0], ["Zn", "4b", 0.5, 0, 0.25], ["In", "8j", 0.233, 0.3683, 0]], "relaxed_in": "r²SCAN", "starting_structure": "a calculated one from the Alexandria database"}, "values": {"sites": {"Mg1": {"Vzz_1e21_V_per_m2": 0.17, "asymmetry": 0.45, "isotope": "25Mg", "quadrupole_coupling_size_MHz": 0.796, "highest_NQR_line_MHz": 0.23}, "Mg2": {"Vzz_1e21_V_per_m2": -0.59, "asymmetry": 0.46, "isotope": "25Mg", "quadrupole_coupling_size_MHz": 2.83, "highest_NQR_line_MHz": 0.817}, "Zn": {"Vzz_1e21_V_per_m2": 1.46, "asymmetry": 0.09, "isotope": "67Zn", "quadrupole_coupling_size_MHz": 4.3, "highest_NQR_line_MHz": 1.29}, "In": {"Vzz_1e21_V_per_m2": -7.03, "asymmetry": 0.26, "Vzz_axis": "at 55° to its shortest bond (to Zn)", "isotope": "115In", "quadrupole_coupling_size_MHz": 131, "highest_NQR_line_MHz": 21.8}}}, "ground_state": {"method": "r²SCAN", "program": "dft", "energy_above_hull_meV_per_atom": 91, "magnetic_order": "none"}, "notes_on_the_results": {"notes": ["At In, a coarser mesh of k-points changes the gradient by 10%.", "By Löwdin's projections, In's p orbital along the axis of Vzz holds 1.28 electrons, and the two across it 1.10 each on average. These counts move charge from anions to cations, so they compare only between sites with like neighbours, and to about 0.03 electron. In our tests an imbalance of under 0.2 electron followed the gradient poorly.", "At Mg1, Mg2 and Zn, a coarser mesh of k-points may change the gradient by up to a quarter, or by 0.04 × 10²¹ V/m² where it is small.", "The remaining notes are on the crystal's structure and ground state.", "Another structure of this formula, one from Alexandria in space group P4/mmm, lies 54 meV per atom below the crystal."]}, "run_times": {"this_property": ["r²SCAN single point with electric field gradients (12 atoms, 864 k-points): 27 s on 16 vCPUs (Intel Xeon).", "r²SCAN single point with electric field gradients (12 atoms, 320 k-points): 48 s on 4 vCPUs (Intel Xeon).", "r²SCAN single point (12 atoms, 320 k-points): 61 s on 4 vCPUs (Intel Xeon).", "Together these used 14 vCPU-minutes."]}}